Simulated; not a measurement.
{"formula": "AgHg2PdF8", "space_group": "P2/m", "property": "electric field gradients and quadrupole couplings", "method": {"name": "r²SCAN", "program": "dft", "known_error": "These runs use the DFT code's usual PAW data, as the ground state did."}, "notes": ["The gradients are for atoms at rest. Vzz is the tensor's principal value of largest size. A coupling is the size of eQVzz/h, for the isotope's tabulated quadrupole moment Q (Stone, IAEA, INDC(NDS)-0833, 2021). A site's number counts its element's sites in the structure's order.", "Spin–orbit coupling is left out, which can move the gradients at and beside Hg. In our tests it moved some heavy elements' by next to nothing, and Bi's in Bi₂Se₃ by over half.", "We haven't compared a gradient at Hg with measurement, so the known error doesn't cover it.", "The gradients are those of the magnetic state, whose order, uneven filling of the orbitals or slight distortion can give a site a gradient or an asymmetry that the structure's symmetry forbids. Where it makes a site's atoms differ, the largest is given. An NQR line leaves out the hyperfine field of that order, which would split it.", "The remaining notes are on the crystal's structure and ground state.", "r²SCAN can choose the wrong magnetic order, or give one to a crystal that really has none."], "caution": "The crystal's structure or ground state is in some doubt; see the notes after the results.", "values": {"sites": {"Ag": {"Vzz_1e21_V_per_m2": 9.24, "asymmetry": 0.57}, "Hg": {"Vzz_1e21_V_per_m2": 17.9, "asymmetry": 0.73, "Vzz_axis": "at 78° to its shortest bond (to F)", "isotope": "201Hg", "quadrupole_coupling_size_MHz": 168, "highest_NQR_line_MHz": 91.0}, "Pd": {"Vzz_1e21_V_per_m2": null}, "F1": {"Vzz_1e21_V_per_m2": -8.41, "asymmetry": 0.28}, "F2": {"Vzz_1e21_V_per_m2": -10.5, "asymmetry": 0.57}, "F3": {"Vzz_1e21_V_per_m2": 16.9, "asymmetry": 0.34}}}, "structure": {"cell": {"a": 4.886, "b": 7.167, "c": 5.236, "beta": 90.73}, "sites": [["Ag", "1a", 0, 0, 0], ["Hg", "2l", 0.5, 0.2513, 0.5], ["Pd", "1b", 0, 0.5, 0], ["F", "2m", 0.3826, 0, 0.2632], ["F", "2n", 0.3602, 0.5, 0.2558], ["F", "4o", 0.1219, 0.2948, 0.778]], "relaxed_in": "r²SCAN", "starting_structure": "a calculated one from the Alexandria database"}, "ground_state": {"method": "r²SCAN", "program": "dft", "energy_above_hull_meV_per_atom": 51, "magnetic_order": "antiferromagnetic"}, "notes_on_the_results": {"notes": ["In 10²¹ V/m², Vzz comes out as −11.9 (asymmetry 0.01) at Pd. That isn't given as a value, since it's what is left of large parts that cancel, on which our codes have disagreed.", "The remaining notes are on the crystal's structure and ground state.", "The crystal's relaxation moved far from the starting structure.", "Without a U, the gap in r²SCAN of a compound with moments on an open d shell can be several times too narrow."]}, "run_times": {"this_property": ["r²SCAN single point with electric field gradients (24 atoms, 108 k-points, spin-polarised): 36 s on 16 vCPUs (Intel Xeon)."]}}